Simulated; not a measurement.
{"material": "amorphous Zr₇₁Y₁₅Si₁₄ oxide", "family": "amorphous high-κ oxides", "design": {"base": "Zr", "second": "Si", "second_percent": 14, "third": "Y", "third_percent": 15, "fourth": null, "fourth_percent": 0, "nitrogen": 0}, "nominal_atomic_percent": {"O": 65.81, "Si": 4.79, "Y": 5.13, "Zr": 24.27}, "method": "One cell of this glass, which learned potentials quenched from the melt and DFT then relaxed. One cell's values scatter about the glass's. Springs kept the hot anions from pairing. So fast a quench leaves more disorder than a real glass has, and the composition may really crystallise or unmix. VASP then calculated the cells in r²SCAN+rVV10 at one k-point, without spin. A cell counts as relaxed if no force is over 0.15 eV/Å. A learned potential proposes how the ions follow a strain or a field, and directions in which it slides are pinned. That can leave one cell's modulus a fifth too high. The moduli are Voigt's averages, an upper bound. Neighbours are counted within 1.32 times the cation's usual distance to its three nearest anions, and their means are over the cations. The mean bond length averages each kind of bond's median. The formation energy is from the elements' crystals and molecules, whose runs had their own cutoff and k-meshes, with no correction. The electrons' responses are plain r²SCAN's. The spectrum is of independent electrons on a finer mesh, with the empty bands raised by HSE06's shift. Tauc's line is fitted where α is 30,000 to 200,000 per cm, and no gap is given where it ends well below the cells' lowest transitions. The index is at 633 nm, from ε∞ in a finite field, with that spectrum's dispersion.", "check_against_measurements": {"summary": "Against measurements on dense films and bulk glasses of oxides and oxynitrides, this method's mean error, and its root-mean-square error in a change, were: density 1% low and 5% (45 cases); Young's modulus 18% low and 21% (29 cases); index 1% high and 3% (34 cases); dielectric constant κ 3% low and 37% (76 cases); Tauc gap 13% low and 23% (31 cases, and 1 with no value). Over amorphous materials of all sorts, they were 1% high and 2% for 50 bond lengths, and 1% high and 13% for 53 coordination numbers. No formation energy or thermal conductivity was compared.", "properties": {"density": {"bar": "met", "least_change_taken_as_resolved": "12%"}, "Young's modulus": {"bar": "missed, with an error in a change of 21% (23% among films), against a bar of 11% and 64% for predicting no change", "least_change_taken_as_resolved": "26%"}, "refractive index": {"bar": "missed, with an error in a change of 4.1% among films, against a bar of 3.5% and 19% for predicting no change", "least_change_taken_as_resolved": "7%"}, "dielectric constant κ": {"bar": "missed, with an error in a change of 37% (45% among films), against a bar of 15% and 90% for predicting no change", "least_change_taken_as_resolved": "57%"}, "Tauc gap": {"bar": "missed, with an error in a change of 23%, against a bar of 9% and 39% for predicting no change", "least_change_taken_as_resolved": "26%"}, "mean bond length": {"bar": "missed, with an error in a change of 2.7% among films, against a bar of 2% and 22% for predicting no change", "least_change_taken_as_resolved": "4%"}, "mean coordination number": {"bar": "missed, with an error in a change of 13% (15% among films), against a bar of 10% and 69% for predicting no change", "least_change_taken_as_resolved": "17%"}}}, "known_limit": "In the comparison with measurements, five of nine films with much La or Zr had a calculated κ of 1.6 to 1.8 times the measured one, though two of LaLuO₃ had a third too little. So a rise in κ that comes from adding either may not be real.", "atoms_in_the_cell": {"O": 65, "Si": 4, "Y": 6, "Zr": 24}, "density_g_per_cm3": 5.359, "youngs_modulus_gpa": 152.177, "mean_coordination": 6.529, "mean_bond_length_angstrom": 2.149, "formation_energy_ev_per_atom": -3.629, "static_dielectric_constant": 22.545, "refractive_index": 2.129, "tauc_gap_ev": 5.026, "bulk_modulus_gpa": 134.427, "shear_modulus_gpa": 58.024, "electronic_dielectric_constant": 4.386, "hse06_gap_between_levels_at_gamma_ev": 4.94, "failures": [], "structure_from_the_learned_potential": {"cubic_cell_side_angstrom": 10.687, "positions_angstrom": {"O": [[3.397, 4.908, 7.078], [3.168, 2.07, 7.042], [2.969, 6.863, 10.232], [0.841, 9.703, 8.226], [7.445, 5.851, 5.317], [4.153, 3.293, 1.769], [2.772, 7.449, 7.306], [5.938, 7.153, 0.461], [3.905, 9.063, 1.826], [0.607, 3.572, 6.73], [6.756, 1.775, 4.294], [6.154, 4.744, 1.211], [3.369, 10.095, 6.824], [6.353, 9.649, 2.787], [6.786, 0.003, 8.324], [1.412, 3.241, 1.522], [9.079, 9.109, 2.359], [4.581, 0.927, 2.468], [9.295, 0.742, 7.714], [2.328, 6.679, 4.684], [4.185, 9.68, 4.296], [7.964, 6.608, 2.18], [8.49, 2.663, 6.159], [0.133, 7.552, 7.109], [0.963, 0.792, 6.512], [8.311, 8.959, 10.605], [0.305, 10.634, 0.221], [8.763, 8.887, 7.92], [6.281, 10.045, 5.786], [9.814, 3.729, 9.91], [8.586, 0.841, 10.345], [6.978, 6.913, 7.99], [10.636, 8.21, 10.107], [5.927, 9.862, 10.661], [0.682, 1.78, 9.063], [3.134, 3.667, 9.758], [5.85, 2.013, 6.688], [3.096, 5.731, 2.128], [6.242, 3.003, 9.271], [5.113, 4.012, 4.328], [7.658, 3.937, 3.515], [4.786, 7.178, 5.546], [6.701, 1.615, 1.154], [4.118, 1.217, 9.208], [8.708, 8.142, 5.398], [4.988, 5.358, 9.333], [9.213, 0.113, 5.102], [0.768, 1.633, 3.881], [1.99, 0.346, 1.884], [5.879, 4.638, 7.162], [8.778, 4.709, 7.808], [0.641, 5.735, 8.8], [3.39, 1.636, 4.541], [10.472, 6.632, 2.92], [2.268, 4.049, 4.089], [1.085, 9.219, 5.003], [0.395, 5.664, 0.681], [10.032, 5.622, 5.529], [10.171, 4.048, 3.255], [8.931, 6.175, 10.239], [0.999, 8.676, 1.748], [9.29, 1.032, 2.21], [4.943, 8.265, 8.721], [2.543, 9.542, 10.188], [5.557, 6.645, 3.068]], "Si": [[10.301, 5.304, 9.989], [4.756, 10.042, 2.775], [6.429, 6.273, 1.74], [1.608, 9.848, 0.819]], "Y": [[1.336, 5.682, 6.478], [0.104, 10.183, 3.25], [6.655, 8.182, 4.576], [9.157, 2.227, 3.992], [7.192, 4.989, 9.328], [10.5, 2.075, 0.534]], "Zr": [[7.828, 10.427, 1.388], [7.621, 0.718, 6.447], [1.454, 7.719, 8.958], [2.203, 0.657, 8.286], [8.856, 6.71, 6.85], [3.883, 4.903, 0.314], [4.738, 6.467, 7.548], [4.397, 3.373, 8.184], [2.934, 8.484, 5.508], [5.993, 1.116, 9.865], [6.723, 3.791, 5.556], [3.946, 5.624, 3.992], [1.715, 2.349, 5.523], [10.343, 9.603, 6.423], [4.307, 8.347, 0.006], [9.769, 7.56, 1.183], [4.584, 0.636, 5.811], [9.866, 2.87, 7.859], [8.952, 5.589, 3.848], [1.117, 5.063, 2.557], [9.702, 10.118, 9.4], [6.002, 2.79, 2.606], [6.931, 8.758, 9.007], [2.742, 2.094, 2.625]]}}, "structure_relaxed_by_dft": {"cubic_cell_side_angstrom": 10.629, "positions_angstrom": {"O": [[3.397, 4.794, 6.873], [3.159, 1.973, 6.971], [2.871, 6.838, 10.185], [0.814, 9.616, 8.139], [7.367, 5.85, 5.342], [4.251, 3.39, 1.555], [2.744, 7.316, 7.245], [5.989, 7.043, 0.393], [3.764, 9.237, 1.688], [0.58, 3.482, 6.785], [6.866, 1.788, 4.23], [6.568, 4.667, 1.228], [3.321, 9.956, 6.796], [6.26, 9.583, 2.708], [6.721, 10.56, 8.196], [1.649, 3.493, 1.405], [9.053, 9.152, 2.407], [4.608, 1.032, 2.512], [9.215, 0.658, 7.603], [2.216, 6.555, 4.601], [4.083, 9.599, 4.21], [7.915, 6.767, 2.295], [8.441, 2.679, 6.175], [0.114, 7.448, 7.076], [0.95, 0.754, 6.444], [8.289, 8.924, 10.605], [0.246, 10.505, 0.344], [8.728, 8.755, 7.943], [6.222, 9.966, 5.659], [9.9, 3.685, 9.96], [8.459, 0.843, 10.225], [6.892, 6.815, 8.03], [10.584, 8.167, 10.071], [5.883, 9.769, 10.578], [0.56, 1.56, 9.07], [2.781, 3.47, 9.441], [5.796, 1.985, 6.589], [3.109, 5.756, 2.151], [6.236, 2.961, 9.173], [5.092, 3.893, 4.232], [7.666, 3.99, 3.572], [4.72, 7.102, 5.479], [6.65, 1.586, 1.125], [4.132, 1.187, 9.124], [8.666, 8.064, 5.399], [4.723, 5.165, 9.36], [9.172, 0.113, 5.01], [0.766, 1.718, 3.79], [2.014, 0.638, 1.677], [5.836, 4.604, 7.155], [8.709, 4.676, 7.918], [0.655, 5.697, 8.814], [3.313, 1.539, 4.506], [10.412, 6.749, 2.999], [2.312, 3.991, 4.05], [1.047, 9.135, 4.971], [0.52, 5.729, 0.737], [9.941, 5.492, 5.564], [10.15, 4.13, 3.141], [8.9, 6.112, 10.336], [1.121, 8.712, 1.816], [9.25, 1.135, 2.171], [4.878, 8.163, 8.695], [2.525, 9.528, 10.059], [5.526, 6.538, 3.006]], "Si": [[10.283, 5.28, 10.038], [4.691, 10.062, 2.729], [6.481, 6.218, 1.72], [1.712, 9.868, 0.838]], "Y": [[1.305, 5.579, 6.507], [0.129, 10.206, 3.235], [6.636, 8.108, 4.48], [9.167, 2.304, 3.979], [7.043, 4.968, 9.474], [0.04, 2.077, 0.64]], "Zr": [[7.803, 10.424, 1.397], [7.565, 0.705, 6.314], [1.419, 7.707, 8.882], [2.204, 0.603, 8.245], [8.756, 6.614, 6.903], [3.216, 4.747, 0.201], [4.697, 6.361, 7.512], [4.357, 3.294, 8.134], [2.863, 8.382, 5.453], [6.027, 1.081, 9.763], [6.69, 3.752, 5.542], [3.961, 5.56, 4.015], [1.696, 2.312, 5.499], [10.217, 9.493, 6.368], [4.297, 8.233, 0.013], [9.728, 7.612, 1.216], [4.512, 0.577, 5.775], [9.761, 2.811, 7.908], [8.911, 5.642, 3.879], [1.153, 5.261, 2.7], [9.69, 10.109, 9.359], [6.098, 2.895, 2.504], [6.906, 8.678, 9.003], [2.864, 2.26, 2.608]]}}, "run_times": ["melt and quench on the learned potential PET-MAD-S 1.6 (with VASP's single points, to correct its pressure), 6 runs (97 to 102 atoms): 5,458 to 5,851 s each on 4 vCPUs (AMD EPYC).", "r²SCAN+rVV10 relaxation in VASP, 6 runs (97 to 102 atoms): 229 to 940 s each on 16 vCPUs (AMD EPYC).", "r²SCAN response to a field in VASP, 4 runs (97 to 102 atoms): 972 to 1,698 s each on 16 vCPUs (AMD EPYC).", "r²SCAN+rVV10 force constants in VASP, 4 runs (97 to 102 atoms): 439 to 957 s each on 16 vCPUs (AMD EPYC, Intel Xeon).", "r²SCAN+rVV10 elastic constants in VASP, 6 runs (97 to 102 atoms): 633 to 1,439 s each on 16 vCPUs (AMD EPYC, Intel Xeon).", "HSE06 levels in VASP, 4 runs (97 to 102 atoms): 196 to 360 s each on 16 vCPUs (AMD EPYC, Intel Xeon).", "r²SCAN optical spectrum in VASP, 4 runs (97 to 102 atoms): 664 to 1,038 s each on 16 vCPUs (AMD EPYC, Intel Xeon)."]}